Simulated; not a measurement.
{"formula": "YFe4B4", "space_group": "P4_2/n", "property": "relaxed structure and formation energy", "method": {"name": "r²SCAN", "program": "dft", "known_error": "On magnetic metals in our tests, it missed measured formation enthalpies by 0.08 eV per atom and volumes by 2% on average. Its competing phases and elements may have used any of our builds. Put on one zero, their energies agreed within 0.13 meV per atom in nine of ten, but about one magnetic run in fifty ended in another state."}, "notes": ["A learned potential took the relaxation's first steps, and DFT finished it. No distortion of lower symmetry was looked for, except any that an order of spins or orbitals brings, so the crystal may be unstable against one.", "The hull is built from a list of measured and predicted phases of these elements, in the same method. Most of those were relaxed by a learned potential and then loosely by DFT, which in a few left the potential's cell as it was.", "In our tests the cohesive energies of 22 transition metals missed by 0.4 eV per atom on average, and a compound carries its elements' errors in proportion.", "The states at the Fermi level are averaged over about 0.1 eV.", "The formation energy is relative to hcp Y (ferromagnetic in r²SCAN, unlike the real metal; the moments lower that metal by about 40 meV per Y atom), ferromagnetic bcc Fe and α-rhombohedral B.", "r²SCAN puts the magnetic metals Cr, Fe and Co too low in energy beside many of their compounds, so one that has been made can seem unstable, most of all where that element is among its competing phases. In our tests, the formation energies of CoSb, Co₂P, Zr₂Co, HfCo₂, FeGe, FeSi and Cr₃Si lay about 0.1 to 0.2 eV per atom above measured ones, but those of Pt's alloys with Cr or Fe (CrPt₃, FePt, FePt₃ and Fe₃Pt) lay about as far below.", "r²SCAN can give a metal moments that are too large, or that the real one lacks, and can choose the wrong order."], "values": {"formation_energy_eV_per_atom": -0.35, "energy_above_hull_meV_per_atom": 40, "cohesive_energy_eV_per_atom": 5.63, "band_gap_eV": 0.0, "states_at_fermi_level_per_eV_per_atom": 0.39, "unenhanced_sommerfeld_coefficient_mJ_per_K2_per_mol_of_atoms": 0.92, "density_g_per_cm3": 6.24, "volume_Å3_per_atom": 10.51, "magnetic_order": "antiferromagnetic", "kind_of_order_is_decided_in_this_method": true, "net_moment_μB_per_formula_unit": 0.0, "dimensions_of_bonding": 3, "is_polar": false, "nearest_neighbours_Å": {"B–B": 1.73, "Fe–B": 2.01, "Y–B": 2.73}, "neighbours": {"Y": "12 B (4 at 2.73, 4 at 2.85 and 4 at 3.39 Å) and 8 Fe (4 at 2.86 and 4 at 3.07 Å)", "Fe": "5 B (4 at 2.01 to 2.08 and 1 at 2.34 Å), 6 Fe (1 at 2.51, 4 at 2.63 and 1 at 2.65 Å) and 2 Y at 2.86 and 3.07 Å", "B": "1 B at 1.73 Å, 5 Fe (4 at 2.01 to 2.08 and 1 at 2.34 Å) and 3 Y (1 at 2.73, 1 at 2.85 and 1 at 3.39 Å)"}, "shortest_distances_of_other_pairs_Å": {"Y–Y": 3.87}, "lowest_mixture_of_other_formulas": [{"formula": "YFeB4", "space_group": "Pbam", "share_of_atoms": 0.667, "formation_energy_eV_per_atom": -0.586, "structure_is_from": "the Materials Project"}, {"formula": "Fe", "share_of_atoms": 0.333}], "energy_above_that_mixture_meV_per_atom": 40}, "structure": {"origin_choice": 2, "cell": {"a": 6.989, "c": 3.872}, "sites": [["Y", "2a", 0.25, 0.25, 0.25], ["Fe", "8g", 0.1154, 0.6309, 0.1331], ["B", "8g", 0.0536, 0.9187, 0.138]], "relaxed_in": "r²SCAN", "before_relaxation": {"source": "a calculated one from the Alexandria database", "space_group": "P4_2/n", "origin_choice": 2, "cell": {"a": 6.949, "c": 3.818}, "sites": [["Y", "2a", 0.25, 0.25, 0.25], ["Fe", "8g", 0.1178, 0.6354, 0.1404], ["B", "8g", 0.051, 0.917, 0.1432]]}}, "notes_on_the_results": {"notes": ["Learned potentials relaxed some other structures of this formula and put them higher, and DFT didn't calculate them, so one may still be lower. The nearest is in space group P4_2/nmc, and is estimated to lie about 50 meV per atom higher.", "The relaxed crystal is itself among the listed phases, one built by analogy with a form of CeFe₄B₄."]}, "run_times": {"relaxation_and_ground_state": ["The learned potential PET-OMat, first guess at the structure, which DFT may not use (18 atoms): 10 s on 4 vCPUs (Intel Xeon).", "r²SCAN single point, 3 runs (18 atoms): from 10 s (224 k-points, light settings) to 14 s (48 k-points, spin-polarised) on 4 vCPUs (AMD EPYC), summing to 38 s.", "r²SCAN single point, 40 runs (spin-polarised): from 7 s to 93 s (both of those: 18 atoms, 224 k-points, light settings) on 16 vCPUs, summing to 20 min.", "r²SCAN relaxation, 8 runs: from 13 s (18 atoms, 192 k-points, 8 steps) to 1.7 min (18 atoms, 192 k-points, spin-polarised, 8 steps) on 16 vCPUs, summing to 4.9 min.", "r²SCAN single point (18 atoms, 224 k-points, spin-polarised, light settings): 6.1 min on 16 vCPUs (AMD EPYC).", "r²SCAN single point with band energies (36 atoms, 256 k-points, bands at 107 k-points, spin-polarised): 73 s on 16 vCPUs (AMD EPYC).", "Together these used 8.7 vCPU-hours."]}}